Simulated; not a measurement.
{"formula": "Li2CaGeO4", "space_group": "I-42m", "property": "point defect", "of": {"defect": "Na on Ca's site"}, "method": {"name": "HSE06 supercell at one k-point, with the atoms held where r²SCAN left them after a search in PBEsol, and corrected for its size", "program": "VASP 6.6.1, with our DFT code for the band gap and the permittivities, and pydefect 0.10.1 for the correction", "known_error": "Only two deep acceptors' levels were checked, which were 0.06 and 0.13 eV deeper than measured; it binds localised holes less deeply than our study in r²SCAN, by up to 2 eV in the widest gaps."}, "notes": ["Charges from +1 to −1 were calculated, in a supercell of 64 atoms whose images lie 9.8 Å apart. There, at one mean-value k-point, away from Γ, VASP relaxed ten defect structures with PBEsol, and then, with r²SCAN, the best at each charge that the defect held. A relaxation stops, often at its first step in the second functional, once it is predicted to gain under 4 meV more in the first or 8 meV in the second, and that gain is counted. One that runs out of steps may have up to 50 meV left. The size correction (after Kumagai and Oba) uses a static permittivity of 8.2 to 12.1 by axis.", "This Na has no valence electron left to give once the defect's charge is −1, so at +1 the further holes are on the host's atoms. Only the nearest neighbours are listed, so longer bonds may be left out.", "The remaining notes are on the crystal's structure and ground state.", "The gap in r²SCAN is typically 20 to 30% too narrow, by our tests."], "caution": "Some of these results are doubtful; see the notes after them.", "structure": {"cell": {"a": 5.124, "c": 6.583}, "sites": [["Li", "4d", 0, 0.5, 0.25], ["Ca", "2a", 0, 0, 0], ["Ge", "2b", 0, 0, 0.5], ["O", "8i", 0.2019, 0.2019, 0.3508]], "relaxed_in": "r²SCAN", "starting_structure": "a measured one from the Crystallography Open Database"}, "values": {"host_band_gap_eV": 6.17, "stable_charges": null, "transition_levels": [{"charges": "+1/0", "above_valence_band_eV": null, "below_conduction_band_eV": null}, {"charges": "0/-1", "above_valence_band_eV": null, "below_conduction_band_eV": null}]}, "ground_state": {"method": "r²SCAN", "program": "our DFT code", "energy_above_hull_meV_per_atom": 0, "magnetic_order": "none"}, "notes_on_the_results": {"notes": ["VASP then ran HSE06 on three of the defect's structures and on the perfect cell, with the atoms held. Those are the states that were stable in r²SCAN or might become so, and the hybrid hasn't tested any other charge. The valence-band top is the perfect cell's highest level, moved by r²SCAN's step from its k-point to the true top, and the gap of 6.2 eV is HSE06's by our DFT code.", "As the Fermi level rises through the gap, the defect's charge seems to go from +1 to 0, then −1. (+1/0) isn't settled: at a charge of 0, the study in r²SCAN, with self-interaction taken out, traps its hole, and the hybrid binds it less than that study does, and by under 0.6 eV if at all, on a structure from that study. The charge of +1 may not be stable at all, since the state at a charge of 0 may lie lower. (0/−1) isn't settled: at a charge of 0, the study in r²SCAN, with self-interaction taken out, traps its hole, and the hybrid binds it less than that study does, and by under 0.6 eV if at all, on a structure from that study. Whatever that state's energy, the charges +1 and −1 cross 0.51 eV above the valence-band top and 5.66 eV below the conduction-band bottom, so the acceptor level is at least that deep.", "Counting from the valence-band top, the study from r²SCAN's energies, in the same gap, has (0/−1) at 1.22 eV. That study's energy at a charge of 0 isn't plain r²SCAN's, whose self-interaction tends to spread a carrier. The trapped hole's energy is taken from its orbital, as calculated in the same structure without that carrier.", "At a charge of −1, it has 8 O at 2.43 to 2.86 Å, where Ca had 8 O at 2.37 to 2.73 Å. At a charge of +1, it has 6 O at 2.30 to 2.64 Å and 2 Li at 2.74 to 2.78 Å, where Ca had 8 O at 2.37 to 2.73 Å (of which 2 O are now 2.84 to 3.31 Å away), and lies 0.3 Å off the site, and one O atom has moved 1.4 Å off its site, and two O have formed a bond of 1.54 Å.", "At a charge of +1, HSE06 leaves a force of 1.1 eV/Å, net of any in the perfect cell, on an atom, so that state might gain up to some tenths of an eV by relaxing. With self-interaction taken out, the study in r²SCAN traps a hole 1.22 eV from the valence-band top, at a charge of 0. Methods can differ by half an eV or more on such a carrier, even on one structure.", "These further numbers aren't settled. A state at a charge of 0 isn't counted, since a carrier is bound less than in r²SCAN with its self-interaction taken out. If it is counted, then by HSE06's own states, at +1, 0 and −1, (+1/0) lies 0.48 eV above the valence-band top, and (0/−1) lies 0.54 eV above the valence-band top.", "No starting structure put a second hole into the first one's distortion, so a state with two may lie lower than any here, which would deepen its level or add one.", "HSE06 often makes so wide a gap too narrow, by a few tenths of an eV or, in the widest, by over 2 eV, so levels may lie further from one edge or both than is given, and one just inside the true gap may be missed."]}, "run_times": {"this_property": ["Our DFT code, r²SCAN single point (8 atoms, 5×5×5 k-mesh): 5 s on 4 vCPUs (AMD EPYC).", "Our DFT code, HSE06 single point with band energies (8 atoms, 75 k-points, bands at 3 k-points): 18 s on 16 vCPUs (AMD EPYC).", "Our DFT code, r²SCAN single point with band energies (8 atoms, 6×6×6 k-mesh, bands at 4 k-points): 7 s on 4 vCPUs (AMD EPYC).", "Our DFT code, r²SCAN DFPT Γ-point phonons, permittivity and Born charges with their ground state (8 atoms, 5×5×5 k-mesh, further k-points of its own for the field's response): 22 s on 4 vCPUs (AMD EPYC).", "pydefect, finite-size charge corrections, 18 runs: 2 to 4 s each on 4 vCPUs, summing to 46 s.", "Its runs, timed or not, include those on the perfect crystal, and the semilocal search for the defect's structures."]}}